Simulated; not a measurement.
{"series": "The ions of MCp(CO)(N2), in the gas", "what_changes": "the central atom, M", "about": "These values are gathered from the members' own records, and the series may have further members that aren't given here. A pair of members is compared in the methods that have both. The methods disagree on it if two put it in opposite orders, each by more than any stated margin, and it's otherwise too close to tell if one is within that margin. Signs are counted likewise. A percentage is null where the mean size is within the margin. Agreement between methods doesn't show that they're right.", "quantities": [{"quantity": "the vertical ionisation energy, in eV", "methods_and_checks": ["Single points in PySCF, in a triple-zeta basis with diffuse functions (quadruple zeta for CCSD(T)), on ωB97X-D3(BJ) structures, with a shared spin–orbit shift and, unless the value is vertical, zero-point energy. A member may never have been made. The check that follows covers only the members that are marked as within it. On 24 measured vertical ionisation energies of transition metals' compounds (d⁰ and d¹⁰ halides and oxides, metallocenes and two carbonyls), ωB97M-V is off by a mean of 0.22 eV (2.3%), which passes the limit of 5% that was set beforehand, as do its trends."], "members": [{"member": "MnCp(CO)(N2)", "note": "The methods disagree on the spin of MnCp(CO)(N2): the singlet is lower in B2GP-PLYP-D3(BJ), by up to 0.18 eV. The relaxed MnCp(CO)(N2) is taken as the triplet in every method. In the reference determinant of B2GP-PLYP-D3(BJ), MnCp(CO)(N2) is a mixture of spins (⟨S²⟩ is 2.50, against 2.00 for a pure triplet), which makes B2GP-PLYP-D3(BJ) less sure.", "ωB97M-V": 6.63, "PBE0-D3(BJ)": 6.71, "r²SCAN-D4": 7.01, "B2GP-PLYP-D3(BJ)": 6.55}, {"member": "CoCp(CO)(N2)", "note": "It's within the check. The double hybrid lies 0.75 eV outside the other functionals' range for this value. Either side may be wrong, as where one determinant describes a species badly. In B2GP-PLYP-D3(BJ), CoCp(CO)(N2)⁺ at the neutral's structure slid away from the electronic state that it started in. Its own record has more doubts.", "ωB97M-V": 6.85, "PBE0-D3(BJ)": 6.93, "r²SCAN-D4": 7.14, "B2GP-PLYP-D3(BJ)": 7.89}, {"member": "RhCp(CO)(N2)", "ωB97M-V": 7.19, "PBE0-D3(BJ)": 7.21, "r²SCAN-D4": 7.25, "B2GP-PLYP-D3(BJ)": 7.27}, {"member": "IrCp(CO)(N2)", "ωB97M-V": 7.18, "PBE0-D3(BJ)": 7.23, "r²SCAN-D4": 7.25, "B2GP-PLYP-D3(BJ)": 7.3}], "agreement": {"margin": 0.05, "all methods": {"on_each_member's_sign": {"agree": 4, "disagree": 0}, "on_each_pair's_order": {"agree": 3, "disagree": 2, "too_close_to_tell": 1}}, "PBE0-D3(BJ) against ωB97M-V": {"on_each_member's_sign": {"agree": 4, "disagree": 0}, "on_each_pair's_order": {"agree": 5, "disagree": 0, "too_close_to_tell": 1}, "mean_difference": 0.0575, "mean_absolute_difference_as_percent_of_the_mean_size": 0.8, "mean_absolute_difference_in_changes_between_members_as_percent_of_their_mean_size": 10.4}, "r²SCAN-D4 against ωB97M-V": {"on_each_member's_sign": {"agree": 4, "disagree": 0}, "on_each_pair's_order": {"agree": 5, "disagree": 0, "too_close_to_tell": 1}, "mean_difference": 0.2, "mean_absolute_difference_as_percent_of_the_mean_size": 2.9, "mean_absolute_difference_in_changes_between_members_as_percent_of_their_mean_size": 58.7}, "B2GP-PLYP-D3(BJ) against ωB97M-V": {"on_each_member's_sign": {"agree": 4, "disagree": 0}, "on_each_pair's_order": {"agree": 3, "disagree": 2, "too_close_to_tell": 1}, "mean_difference": 0.29, "mean_absolute_difference_as_percent_of_the_mean_size": 4.7, "mean_absolute_difference_in_changes_between_members_as_percent_of_their_mean_size": 169.2}}}, {"quantity": "the adiabatic ionisation energy, in eV", "methods_and_checks": ["Single points in PySCF, in a triple-zeta basis with diffuse functions (quadruple zeta for CCSD(T)), on ωB97X-D3(BJ) structures, with a shared spin–orbit shift and, unless the value is vertical, zero-point energy. A member may never have been made. Each ion has the lowest form that any start reached. Other isomers weren't searched for, and may lie lower. The check that follows covers only the members that are marked as within it. On 23 measured adiabatic ionisation energies of transition metals' compounds (small oxides, carbonyls, Cp compounds and three monofluorides), ωB97M-V is off by a mean of 0.22 eV (2.9%), which passes the limit of 5% that was set beforehand, as do its trends."], "members": [{"member": "MnCp(CO)(N2)", "note": "The methods disagree on the spin of MnCp(CO)(N2): the singlet is lower in B2GP-PLYP-D3(BJ), by up to 0.18 eV. The relaxed MnCp(CO)(N2) is taken as the triplet in every method. The methods disagree on the spin of MnCp(CO)(N2)⁺: the quartet is lower in r²SCAN-D4, by up to 0.27 eV. The relaxed MnCp(CO)(N2)⁺ is taken as the sextet in every method. Its own record has more doubts.", "ωB97M-V": 6.04, "PBE0-D3(BJ)": 6.29, "r²SCAN-D4": 7.13, "B2GP-PLYP-D3(BJ)": 6.04}, {"member": "CoCp(CO)(N2)", "note": "The double hybrid lies 0.61 eV outside the other functionals' range for this value. Either side may be wrong, as where one determinant describes a species badly. The triplet of CoCp(CO)(N2) lies too close to its singlet to be sure of its spin. Its own record has more doubts.", "ωB97M-V": 6.49, "PBE0-D3(BJ)": 6.69, "r²SCAN-D4": 7.03, "B2GP-PLYP-D3(BJ)": 7.64}, {"member": "RhCp(CO)(N2)", "ωB97M-V": 6.88, "PBE0-D3(BJ)": 7.02, "r²SCAN-D4": 7.13, "B2GP-PLYP-D3(BJ)": 7.13}, {"member": "IrCp(CO)(N2)", "ωB97M-V": 6.94, "PBE0-D3(BJ)": 7.09, "r²SCAN-D4": 7.18, "B2GP-PLYP-D3(BJ)": 7.18}], "agreement": {"margin": 0.05, "all methods": {"on_each_member's_sign": {"agree": 4, "disagree": 0}, "on_each_pair's_order": {"agree": 0, "disagree": 3, "too_close_to_tell": 3}}, "PBE0-D3(BJ) against ωB97M-V": {"on_each_member's_sign": {"agree": 4, "disagree": 0}, "on_each_pair's_order": {"agree": 6, "disagree": 0}, "mean_difference": 0.185, "mean_absolute_difference_as_percent_of_the_mean_size": 2.8, "mean_absolute_difference_in_changes_between_members_as_percent_of_their_mean_size": 12.3}, "r²SCAN-D4 against ωB97M-V": {"on_each_member's_sign": {"agree": 4, "disagree": 0}, "on_each_pair's_order": {"agree": 2, "disagree": 1, "too_close_to_tell": 3}, "mean_difference": 0.53, "mean_absolute_difference_as_percent_of_the_mean_size": 8.0, "mean_absolute_difference_in_changes_between_members_as_percent_of_their_mean_size": 91.9}, "B2GP-PLYP-D3(BJ) against ωB97M-V": {"on_each_member's_sign": {"agree": 4, "disagree": 0}, "on_each_pair's_order": {"agree": 3, "disagree": 2, "too_close_to_tell": 1}, "mean_difference": 0.41, "mean_absolute_difference_as_percent_of_the_mean_size": 6.2, "mean_absolute_difference_in_changes_between_members_as_percent_of_their_mean_size": 112.0}}}, {"quantity": "the adiabatic electron affinity, in eV", "methods_and_checks": ["Single points in PySCF, in a triple-zeta basis with diffuse functions (quadruple zeta for CCSD(T)), on ωB97X-D3(BJ) structures, with a shared spin–orbit shift and, unless the value is vertical, zero-point energy. A member may never have been made. Each ion has the lowest form that any start reached. Other isomers weren't searched for, and may lie lower. The check that follows covers only the members that are marked as within it. On 36 measured adiabatic electron affinities of transition metals' compounds (mostly oxides and carbonyls, with only two halides), ωB97M-V is off by a mean of 0.20 eV (9.8%), which passes the limit of 12% that was set beforehand, as do its trends."], "members": [{"member": "MnCp(CO)(N2)", "note": "The methods disagree on the spin of MnCp(CO)(N2): the singlet is lower in B2GP-PLYP-D3(BJ), by up to 0.18 eV. The relaxed MnCp(CO)(N2) is taken as the triplet in every method. In the reference determinant of B2GP-PLYP-D3(BJ), MnCp(CO)(N2) is a mixture of spins (⟨S²⟩ is 2.50, against 2.00 for a pure triplet), which makes B2GP-PLYP-D3(BJ) less sure. Its own record has more doubts.", "ωB97M-V": 0.71, "PBE0-D3(BJ)": 0.91, "r²SCAN-D4": 1.28, "B2GP-PLYP-D3(BJ)": 0.5}, {"member": "CoCp(CO)(N2)", "note": "CoCp(CO)(N2)⁻ has 1 stretched or broken Co–N bond (3.95 Å). Without the long bond, its pieces are C6H5CoO (Hirshfeld charge -0.99) and N2 (Hirshfeld charge -0.01). So this value isn't comparable with an intact ion's. In PBE0-D3(BJ) and r²SCAN-D4 the first search's form of CoCp(CO)(N2)⁻ is lower than the one given, by up to 0.44 eV. The double hybrid lies 1.03 eV outside the other functionals' range for this value. Either side may be wrong, as where one determinant describes a species badly. Its own record has more doubts.", "ωB97M-V": 0.82, "PBE0-D3(BJ)": 0.66, "B2GP-PLYP-D3(BJ)": -0.66}, {"member": "RhCp(CO)(N2)", "note": "RhCp(CO)(N2)⁻ has 1 stretched or broken Rh–N bond (4.03 Å). Without the long bond, its pieces are C6H5ORh (Hirshfeld charge -1.00) and N2 (Hirshfeld charge +0.00). So this value isn't comparable with an intact ion's. The methods disagree on the form of RhCp(CO)(N2)⁻: another is lower in r²SCAN-D4, by up to 0.32 eV.", "ωB97M-V": 0.58, "PBE0-D3(BJ)": 0.43, "r²SCAN-D4": 0.41, "B2GP-PLYP-D3(BJ)": 0.51}, {"member": "IrCp(CO)(N2)", "note": "IrCp(CO)(N2)⁻ has 1 stretched or broken Ir–N bond (4.06 Å). Without the long bond, its pieces are C6H5IrO (Hirshfeld charge -0.98) and N2 (Hirshfeld charge -0.02). So this value isn't comparable with an intact ion's.", "ωB97M-V": 0.32, "PBE0-D3(BJ)": 0.13, "r²SCAN-D4": 0.15, "B2GP-PLYP-D3(BJ)": 0.23}]}, {"quantity": "the peak of the total cross section for ionisation by electrons, in Å²", "methods_and_checks": ["The binary-encounter-Bethe (BEB) model, on PySCF's Hartree–Fock orbitals with its threshold moved to DFT's ionisation energy, or on G₀W₀'s levels from ωB97X-D3(BJ). Both have core potentials beyond Ne. On 1 measured peak cross section of a transition metal's compound, BEB on Hartree–Fock's levels is off by 0.30 Å² (2.0%), but that is too few to judge."], "members": [{"member": "MnCp(CO)(N2)", "note": "The methods disagree on the spin of MnCp(CO)(N2): the singlet is lower in B2GP-PLYP-D3(BJ), by up to 0.18 eV. The relaxed MnCp(CO)(N2) is taken as the triplet in every method. In the reference determinant of B2GP-PLYP-D3(BJ), MnCp(CO)(N2) is a mixture of spins (⟨S²⟩ is 2.50, against 2.00 for a pure triplet), which makes B2GP-PLYP-D3(BJ) less sure.", "BEB on Hartree–Fock's levels": 18.8, "BEB on G₀W₀'s levels": 22.5}, {"member": "CoCp(CO)(N2)", "note": "The triplet of CoCp(CO)(N2) lies too close to its singlet to be sure of its spin.", "BEB on Hartree–Fock's levels": 18.5, "BEB on G₀W₀'s levels": 22.0}, {"member": "RhCp(CO)(N2)", "BEB on Hartree–Fock's levels": 21.0, "BEB on G₀W₀'s levels": 24.8}, {"member": "IrCp(CO)(N2)", "BEB on Hartree–Fock's levels": 21.4, "BEB on G₀W₀'s levels": 25.2}], "agreement": {"BEB on G₀W₀'s levels against BEB on Hartree–Fock's levels": {"on_each_member's_sign": {"agree": 4, "disagree": 0}, "on_each_pair's_order": {"agree": 6, "disagree": 0}, "mean_difference": 3.7, "mean_absolute_difference_as_percent_of_the_mean_size": 18.6, "mean_absolute_difference_in_changes_between_members_as_percent_of_their_mean_size": 9.2}}}, {"quantity": "the mean static electronic polarisability, in Å³", "methods_and_checks": ["ωB97M-V without its VV10 term, in PySCF, with all electrons in x2c-TZVPPall and diffuse functions. The polarisability is the electronic part alone, from the dipole in small static fields. The check that follows covers only the members that are marked as within it. On 16 measured polarisabilities (of hydrides, halides, three metallocenes and OsO4), ωB97M-V is off by a mean of 0.31 Å³ (3.6%), which passes the limit of 6% that was set beforehand, as do its trends."], "members": [{"member": "MnCp(CO)(N2)", "note": "The methods disagree on the spin of MnCp(CO)(N2): the singlet is lower in B2GP-PLYP-D3(BJ), by up to 0.18 eV. The relaxed MnCp(CO)(N2) is taken as the triplet in every method. In the reference determinant of B2GP-PLYP-D3(BJ), MnCp(CO)(N2) is a mixture of spins (⟨S²⟩ is 2.50, against 2.00 for a pure triplet), which makes B2GP-PLYP-D3(BJ) less sure.", "ωB97M-V": 17.3}, {"member": "CoCp(CO)(N2)", "note": "The triplet of CoCp(CO)(N2) lies too close to its singlet to be sure of its spin.", "ωB97M-V": 16.4}, {"member": "RhCp(CO)(N2)", "ωB97M-V": 17.6}, {"member": "IrCp(CO)(N2)", "ωB97M-V": 17.9}]}]}